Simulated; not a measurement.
{"subject": "Diffusion of one In adatom on monolayer MoSe₂", "series": ["Adatoms on monolayer MoSe₂, in which the adatom changes", "In adatoms on free-standing monolayers, in which the monolayer changes"], "substrate": "The cell has Mo₁₆Se₃₂ and one adatom, in 13.22 × 13.22 Å at 60°, and is 18.8 Å high. The sheet is free-standing, with no atom held, and its unstrained r²SCAN+rVV10 lattice constant is 3.304 Å. The clean slab was relaxed in each semilocal method, also from one random shake, which found nothing lower by over 0.02 eV.", "method": {"r²SCAN+rVV10": "Plane-wave PAW in the DFT code, with a cutoff of 450 eV (the middle of a smooth one), 2 × 2 k-points centred on Γ, Gaussian smearing of 0.01 eV extrapolated to zero, and a dipole correction. Spin is collinear, with a free moment. Each site and saddle is converged to 0.03 eV/Å on DFT's own forces, and each saddle's DFT curvature along its path is negative or nearly zero, unless a doubt says otherwise. Forces had an SCF tolerance of 1e-6 eV an atom, which is looser than the default. Each energy had the default, and the program's search for lower electronic states.", "rev-vdW-DF2": "Converged in the same way at its own lattice constant (-0.0%), with a cutoff of 420 eV. Its points began at r²SCAN+rVV10's, and it had no search of its own for other sites or paths.", "PBEsol": "Converged in the same way at its own lattice constant (-1.1%), with a cutoff of 420 eV. Its points began at r²SCAN+rVV10's, and it had no search of its own for other sites or paths.", "HSE06+D3(BJ)": "Single points on r²SCAN+rVV10's structures, at 420 eV, with the search for lower electronic states. D3 has its published weights, under which its coefficients can jump along a path, so the barriers are HSE06's without it. Only each route's highest saddle was repeated.", "search": "The learned potential PET-MAD-S v1.6.0, corrected to this case's 20 r²SCAN+rVV10 points, proposed the structures. From 7 unlike places it found 1 site and traced 1 path between sites. Exchange with the surface's atoms isn't covered. Every energy here is DFT's, but which sites a saddle joins, and the stability of each point in other directions, rest on that corrected potential.", "left_out": "The energies have no zero-point or thermal part, and no spin–orbit coupling. The cell is neutral, and the surface has no defects but those named."}, "known_errors": ["Against 87 measured barriers on flat faces, mostly of metals, r²SCAN+rVV10's median error is 26% (0.08 eV), more often too high than too low, which misses our mark of 20%. Between cases that share an adatom or a substrate and differ by over 0.1 eV, it has the right order in 169 of 186 pairs, with a mean error of 47% of the mean difference. The measurements have errors too, and those of different laboratories sometimes differ severalfold. Only 9 of them aren't on metals (Ge(001), Si(001), TiO2(110), graphene), and there the median error is 31% (0.09 eV), or 26% in PBEsol.", "Against 26 measured adsorption energies of metal atoms, nearly all on metals, r²SCAN+rVV10's median error is 26% (0.53 eV; always guessing the measured median gives 15%), and it binds too strongly in 21. That misses our mark of 10%.", "A harder search from other starts, begun on another potential, was made for 10 random cases of this sort. It changed 1 of 8 barriers by over 0.03 eV (+0.03 eV), and 1 more had a value in only one of the searches. Rearranged structures are only met by chance, and it met one over 0.1 eV below the usual search's lowest in none of those cases. In one its lowest site was 0.4 eV (15%) higher.", "In 5 random cases on sheets, a wider cell changed barriers by a mean of 0.01 eV (2% of their mean size) and at most 0.02 eV, and adsorption energies by a mean of 0.03 eV (1% of their mean size) and at most 0.08 eV. In 1 case the larger cell gave no barrier."], "meanings": "An adsorption energy is from the clean slab and the free atom, and is negative where the atom binds. A barrier for hopping is the highest saddle on the lowest route that was found from the adatom's lowest site to a copy of it, less that site's energy. A structure counts as rearranged, and not as a site, if an atom of the slab has left its place, or if the adatom lies over 2 Å below where it would touch the slab from above (by covalent radii).", "doubts": ["Some of these results are doubtful; see the notes after them."], "energies_eV": {"barrier for hopping, in the easiest direction": {"r²SCAN+rVV10": 0.097, "rev-vdW-DF2": 0.086, "PBEsol": 0.106, "HSE06": 0.181}, "adsorption energy": {"r²SCAN+rVV10": -1.192, "rev-vdW-DF2": -1.168, "PBEsol": -1.207, "HSE06+D3(BJ)": -1.487}}, "agreement_between_methods": ["The barrier for hopping spans 0.095 eV among these 4 methods, or 81% of their mean size.", "The adsorption energy spans 0.319 eV among these 4 methods, or 25% of their mean size.", "They agree on the sign of each energy that more than one of them gives."], "rates_per_second": {"about": "At 25, 100, 250 and 400 °C, for crossing one copy of that saddle from the site that its barrier counts from, by transition-state theory with no tunnelling or recrossing. Every method takes r²SCAN+rVV10's prefactors, which treat the adatom alone, on a held slab, as a quantum harmonic oscillator. The prefactors haven't been checked against measurements, and an error of 0.1 eV in a barrier changes a rate 49-fold at 25 °C and 5.6-fold at 400 °C.", "hopping, in the easiest direction": {"prefactor": "2.0e12, 2.0e12, 2.0e12, 2.0e12 (from vibrations of 1.3, 1.3 and 2.6 THz at the site, and 0.9 and 2.5 THz across the saddle)", "note": "The barrier is under 3 kT from 100 °C in rev-vdW-DF2, and from 250 °C in r²SCAN+rVV10 and PBEsol. The motion is then no longer by separate hops, and the rate is only a scale.", "r²SCAN+rVV10": "4.6e10, 9.8e10, 2.3e11, 3.7e11", "rev-vdW-DF2": "7.0e10, 1.4e11, 3.0e11, 4.5e11", "PBEsol": "3.2e10, 7.4e10, 1.9e11, 3.2e11", "HSE06": "1.7e9, 7.2e9, 3.6e10, 8.8e10", "fastest_over_slowest": "40, 19, 8.2, 5.1"}}, "routes_in_r²SCAN+rVV10": {"barrier for hopping, in the easiest direction": "Routes of this height span the whole plane. On the corrected potential one of them has 1 move, of 3.3 Å, and advances by (3.3, 0.0) Å."}, "sites_and_saddles_in_r²SCAN+rVV10": {"lowest site": {"place": "the site above Mo", "nearest_neighbours_A": "3 Se at 2.99, 1 Mo at 3.93", "height_over_the_clean_slab's_outermost_atom_A": 2.28, "most_displaced_atom_of_the_slab": "Mo, by 0.03 Å", "adatom's_Bader_charge_e": 0.62, "adatom's_Hirshfeld_moment_muB": 0.1, "cell's_moment_muB": 1.0, "highest_filled_and_lowest_empty_level_at_the_sampled_k_points_from_the_vacuum_eV": {"HSE06+D3(BJ)": [-3.64, -3.13]}, "atoms_around_the_adatom_A": "In 0.00 0.00 0.00; Se 0.00 -1.93 -2.28; Se 1.67 0.97 -2.28; Se -1.67 0.97 -2.28; Mo 0.00 0.00 -3.93; Se 3.32 -1.92 -2.27; Se -3.32 -1.92 -2.27; Se 0.00 3.84 -2.27"}, "saddle of the hop": {"energy_over_the_lowest_site_eV": 0.097, "place": "a hexagon's centre", "nearest_neighbours_A": "1 Se at 3.02, 1 Se at 3.05, 1 Se at 3.07", "height_over_the_clean_slab's_outermost_atom_A": 2.4, "most_displaced_atom_of_the_slab": "Se, by 0.03 Å", "adatom's_Bader_charge_e": 0.57, "adatom's_Hirshfeld_moment_muB": 0.2, "cell's_moment_muB": 1.0, "highest_filled_and_lowest_empty_level_at_the_sampled_k_points_from_the_vacuum_eV": {"HSE06+D3(BJ)": [-3.6, -3.25]}, "adatom's_rough_share_of_the_motion_along_the_path": 0.88, "atoms_around_the_adatom_A": "In 0.00 0.00 0.00; Se 1.61 -0.90 -2.39; Se -1.68 -0.90 -2.38; Se -0.04 1.94 -2.37; Mo -0.04 -1.86 -4.05; Se -0.04 -3.77 -2.40; Mo 1.61 1.01 -4.05; Mo -1.69 1.01 -4.05; Se 3.27 1.96 -2.40"}}, "clean_surface": {"band_edges_on_a_Γ_centred_3x3_mesh_from_the_vacuum_eV": {"r²SCAN+rVV10": [-5.58, -4.01], "HSE06+D3(BJ)": [-5.72, -3.81]}, "the_same_at_the_k_points_of_the_adatom's_runs,_which_can_miss_the_edges": {"r²SCAN+rVV10": [-5.69, -3.86], "HSE06+D3(BJ)": [-5.86, -3.64]}}, "free_atom": {"moment_muB": {"r²SCAN+rVV10": 1.0, "rev-vdW-DF2": 1.0, "PBEsol": 1.0, "HSE06+D3(BJ)": 1.0}}, "notes_on_the_results": {"doubts": ["For the saddle of the hop, the program warned in r²SCAN+rVV10 that it couldn't confirm the electronic state as the lowest.", "For the saddle of the hop, the program warned in rev-vdW-DF2 that it couldn't confirm the electronic state as the lowest.", "For the lowest site, the program warned in HSE06+D3(BJ) that D3's coefficients switch near this geometry, which affects the adsorption energy."]}, "run_times": ["r²SCAN+rVV10 scan of a sheet's lattice constant in the DFT code (3 atoms): 17 s on 8 vCPUs (AMD EPYC).", "r²SCAN+rVV10 relaxation of a clean slab (48 atoms): 177 s on 16 vCPUs (AMD EPYC).", "search for sites and paths on the learned potential PET-MAD-S v1.6.0 (49 atoms): 45 s on 8 vCPUs (Intel Xeon).", "r²SCAN+rVV10 single points that steer the search in the DFT code, 4 runs (49 atoms): 12 to 20 s each on one H100.", "search for sites and paths on the learned potential PET-MAD-S v1.6.0, corrected to the DFT points so far, 2 runs (49 atoms): 123 to 191 s each on 8 vCPUs (AMD EPYC, Intel Xeon).", "r²SCAN+rVV10 points that settle a minimum, and its search for lower states, in the DFT code (49 atoms): 37 s on one H100.", "r²SCAN+rVV10 points that settle a saddle, and its search for lower states, in the DFT code (49 atoms): 99 s on one H100.", "r²SCAN+rVV10 single point of a clean slab, with the search for lower states, in the DFT code (48 atoms): 176 s on 16 vCPUs (AMD EPYC).", "r²SCAN+rVV10 states of a free atom in the DFT code (1 atoms): 169 s on 8 vCPUs (AMD EPYC).", "r²SCAN+rVV10 single point of a clean slab, for its band edges, in the DFT code (48 atoms): 9 s on one H200.", "r²SCAN+rVV10 single points for the adatom's vibrations in the DFT code, 2 runs (49 atoms): 24 s each on one H100.", "rev-vdW-DF2 scan of a sheet's lattice constant in the DFT code (3 atoms): 22 s on 8 vCPUs (AMD EPYC).", "rev-vdW-DF2 relaxation of a clean slab, 2 runs (48 atoms): 13 to 74 s each on 16 vCPUs (AMD EPYC).", "rev-vdW-DF2 single point of a clean slab, with the search for lower states, in the DFT code (48 atoms): 49 s on 16 vCPUs (AMD EPYC).", "rev-vdW-DF2 states of a free atom in the DFT code (1 atoms): 131 s on 8 vCPUs (AMD EPYC).", "rev-vdW-DF2 points that settle a minimum, and its search for lower states, in the DFT code (49 atoms): 54 s on one H100.", "rev-vdW-DF2 points that settle a saddle, and its search for lower states, in the DFT code (49 atoms): 131 s on one H100.", "PBEsol scan of a sheet's lattice constant in the DFT code (3 atoms): 14 s on 8 vCPUs (AMD EPYC).", "PBEsol relaxation of a clean slab, 2 runs (48 atoms): 9 to 67 s each on 16 vCPUs (AMD EPYC).", "PBEsol single point of a clean slab, with the search for lower states, in the DFT code (48 atoms): 39 s on 16 vCPUs (AMD EPYC).", "PBEsol states of a free atom in the DFT code (1 atoms): 49 s on 8 vCPUs (AMD EPYC).", "PBEsol points that settle a minimum, and its search for lower states, in the DFT code (49 atoms): 46 s on one H100.", "PBEsol points that settle a saddle, and its search for lower states, in the DFT code (49 atoms): 101 s on one H100.", "HSE06+D3(BJ) single point of a clean slab, with the search for lower states, in the DFT code (48 atoms): 41 s on one H200.", "HSE06+D3(BJ) states of a free atom in the DFT code (1 atoms): 73 s on 8 vCPUs (AMD EPYC).", "HSE06+D3(BJ) single point of a clean slab, for its band edges, in the DFT code (48 atoms): 15 s on one H200.", "HSE06+D3(BJ) single points, with the search for lower states, in the DFT code (49 atoms): 211 s on one H100."]}